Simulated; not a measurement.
{"formula": "Cs2PaBr5Cl", "space_group": "I4mm", "property": "orbital make-up of the electronic states", "method": {"name": "r²SCAN+rVV10, with Löwdin's projections of the states", "program": "our DFT code", "known_error": "In our tests on 61 crystals, our DFT code and VASP agreed within 0.05 eV on a centre and 1 point on a share nine times in ten, but another choice of orbitals often changes a share by 10 to 60% of itself, and typically moves a centre by 0.1 eV, or by 0.3 for an early metal's d and 0.7 for a metal's p."}, "notes": ["Our DFT code projects the states on free atoms' orbitals, made orthogonal by Löwdin's method, and our own script averages over energy, so counts and shares are approximate.", "A shell's centre is the mean energy of the middle 80% of its filled states, over all its element's atoms, and its marks are the means around their 10% and 90% points. Its count includes its share of the bonds, so a formally empty shell has one too.", "Energies are from the valence-band top, and states are counted down to −12 eV, or −17 for Cs 5p, Pa 6d, Br 4p and Cl 3p. A shell may have gaps between its marks, so its centre is a mean and needn't be a level. Weight in a distant band can pull a mark far out, and the centre too.", "In reality the 5f states of Pa are much changed by spin–orbit coupling and by correlation, which are left out, so their figures are only a rough guide.", "The shares of the highest filled and the lowest empty state are means over any states that are degenerate with them. Those within 0.3 eV can differ, since a flatter band nearby can outweigh that state.", "The rest of the states lies in shells that aren't named, such as most elements' outer s, or in no orbital, as between the atoms. Most metals' empty p shells aren't projected on, so their neighbours' counts and shares take in part of that weight.", "The empty d shell of Cs isn't projected on, so the other atoms' shares take in part of that weight.", "The d shell of Pa is wide enough to take in part of the neighbours' states, so its weight in the filled states can be too high.", "These states are calculated without spin–orbit coupling, which would split Br 4p and Cs 5p.", "The remaining notes are on the crystal's structure and ground state.", "Few compounds of Pa have been made, so a missing competing phase is likelier than usual.", "A partly filled 5f shell has several states in r²SCAN, and a calculation can end in one that is up to 0.1 eV per atom above the lowest, with another gap and another ranking of the magnetic orders.", "r²SCAN puts the filled 5f levels of protactinium too high and the empty ones too low, so the real gap may be much wider than r²SCAN's, as it was by 1.5 to 2 eV in our tests of three dioxides.", "With spin–orbit coupling a gap in r²SCAN+rVV10 is usually too narrow, so it needn't be nearer the real one than the gap without.", "r²SCAN+rVV10 can choose the wrong magnetic order, or give one to a crystal that really has none."], "caution": "The crystal's structure or ground state is in some doubt; see the notes after the results.", "structure": {"cell": {"a": 7.785, "c": 10.9}, "sites": [["Cs", "4b", 0, 0.5, 0], ["Pa", "2a", 0, 0, 0.2478], ["Br", "2a", 0, 0, 0.5042], ["Br", "8c", 0.2541, 0.2541, 0.2509], ["Cl", "2a", 0, 0, 0.0069]], "relaxed_in": "r²SCAN+rVV10", "starting_structure": "a calculated one from the Alexandria database"}, "values": {"filled_shells": {"Cs 5p": {"electrons_per_atom": 6.0, "centre_eV": -8.92, "lower_mark_eV": -9.0, "upper_mark_eV": -8.9}, "Pa 6d": {"electrons_per_atom": 2.3, "centre_eV": null, "lower_mark_eV": null, "upper_mark_eV": -3.7}, "Pa 5f": {"electrons_per_atom": 1.9, "centre_eV": -1.39, "lower_mark_eV": -3.6, "upper_mark_eV": 0.0}, "Br 4p": {"electrons_per_atom": 5.4, "centre_eV": -3.49, "lower_mark_eV": -4.6, "upper_mark_eV": -2.7}, "Cl 3p": {"electrons_per_atom": 5.4, "centre_eV": -4.14, "lower_mark_eV": -4.9, "upper_mark_eV": -3.2}}, "shares_within_0.3_eV_of_the_valence_band_top_percent": {"Pa 5f": 100}, "shares_within_0.3_eV_of_the_conduction_band_bottom_percent": {"Pa 5f": 86, "Br 4p": 9, "Cl 3p": 2, "the rest": 3}, "shares_of_the_highest_filled_state_percent": {"Pa 5f": 100}, "shares_of_the_lowest_empty_state_percent": {"Pa 5f": 89, "Br 4p": 7, "Cl 3p": 1, "the rest": 3}, "other_spins_edge_below_the_valence_band_top_eV": 2.41, "other_spins_edge_above_the_conduction_band_bottom_eV": 0.48, "top_and_bottom_have_opposite_spins": false}, "ground_state": {"method": "r²SCAN+rVV10", "program": "our DFT code", "energy_above_hull_meV_per_atom": 3, "magnetic_order": "ferromagnetic", "kind_of_order_is_decided_in_this_method": false}, "notes_on_the_results": {"notes": ["Part of Pa 6d lies far down, among the s bands, which pull its lower mark down to −15.9 eV, and can pull its centre too, which comes out at −6.10 eV, so neither is given as a value.", "The highest energy at which Cs 5p holds most of the states is −8.86 eV, and the next band begins 3.55 eV above that.", "The remaining notes are on the crystal's structure and ground state.", "The ground state's moments on protactinium are the spins alone, without the orbital moments that spin–orbit coupling brings. The real moments on protactinium, and their order, may be quite different, or they may vanish.", "The magnetic order is undecided, since the lowest states are too close to rank with confidence. The spins lie 7.7 Å or more apart and hardly couple, so they would be paramagnetic at all but the lowest temperatures.", "The gap depends on the order: in r²SCAN+rVV10 and on the same k-points, another state, with opposed spins and no net moment, has a gap that is 0.06 eV wider."]}, "run_times": {"this_property": ["Our DFT code, r²SCAN+rVV10 single point with density of states (9 atoms, 5×5×5 k-mesh, 10×10×10 k-mesh for the density of states, spin-polarised): 33 s on 16 vCPUs (AMD EPYC)."]}}